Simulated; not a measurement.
{"formula": "TlV4O10", "space_group": "P-1", "property": "band gap", "method": {"name": "HSE06, without phonons or spin–orbit coupling, but for the values that name the coupling", "program": "dft", "known_error": "In our tests on seven magnetic oxides of Ti or V, HSE06's gap was 0.9 to 2.2 eV wider than the measured one."}, "notes": ["Whether the gap is direct is judged in the zone of the magnetic cell, which is twice as large as the crystal's primitive cell and folds its bands.", "HSE06 can hold up moments and open a false gap in a compound that is really a metal, as many with one d electron or a mixed valence are.", "That is with the moments along c, and is only an estimate, since a magnet's band edges may be other states in the two methods.", "The remaining notes are on the crystal's structure and ground state.", "The crystal's structure is within 0.1 Å of space group C2/m.", "r²SCAN+U can choose the wrong magnetic order, or give one to a crystal that really has none.", "A U can give moments to a compound with one d electron that really has none, as it does the metal SrVO₃, and VO₂, whose ions really pair.", "With a U, an order of the d orbitals can distort a crystal far more than it really does."], "structure": {"cell": {"a": 6.074, "b": 7.297, "c": 9.832, "alpha": 90.05, "beta": 100.35, "gamma": 107.4}, "sites": [["Tl", "1a", 0, 0, 0], ["Tl", "1c", 0, 0.5, 0], ["V", "2i", 0.1783, 0.2944, 0.6576], ["V", "2i", 0.1789, 0.7955, 0.6549], ["V", "2i", 0.4085, 0.8526, 0.3379], ["V", "2i", 0.4099, 0.3531, 0.3429], ["O", "2i", 0.1241, 0.7812, 0.4037], ["O", "2i", 0.1331, 0.2826, 0.406], ["O", "2i", 0.198, 0.7991, 0.8189], ["O", "2i", 0.203, 0.3017, 0.8224], ["O", "2i", 0.2427, 0.563, 0.6283], ["O", "2i", 0.2438, 0.0584, 0.6287], ["O", "2i", 0.3179, 0.8317, 0.1739], ["O", "2i", 0.3235, 0.3292, 0.1794], ["O", "2i", 0.4849, 0.6154, 0.3832], ["O", "2i", 0.488, 0.1276, 0.3862]], "relaxed_in": "r²SCAN+U (U = 1 eV on V)", "starting_structure": "a calculated one from the Materials Project"}, "values": {"band_gap_eV": 1.69, "gap_type": "indirect", "least_direct_gap_eV": 1.78, "band_gap_with_spin_orbit_eV": 1.69, "sizes_of_the_largest_moments_within_atomic_spheres_μB": {"V": 0.63}}, "ground_state": {"method": "r²SCAN+U", "program": "dft", "energy_above_hull_meV_per_atom": 6, "band_gap_eV": 0.65, "band_gap_with_spin_orbit_eV": 0.65, "magnetic_order": "antiferromagnetic", "kind_of_order_is_decided_in_this_method": false}, "notes_on_the_results": {"notes": ["Spin–orbit coupling doesn't change the gap in r²SCAN+U on this structure, and so is taken not to change HSE06's.", "The remaining notes are on the crystal's structure and ground state.", "The crystal's relaxation began in space group C2/m with 15 atoms in the primitive cell, and didn't keep that symmetry.", "Against the structure on which the magnetic orders were first compared, the lowest one's relaxation shifts atoms by up to 0.05 Å."]}, "run_times": {"this_property": ["HSE06 single point with band energies (60 atoms, 8 k-points, bands at 5 k-points, spin-polarised): 2.4 min on 32 vCPUs (AMD EPYC)."]}}